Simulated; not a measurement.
{"formula": "MoI2", "space_group": "Cmce", "property": "relaxed structure and ground state", "method": {"name": "optB88-vdW", "program": "VASP 6.6.1", "in_general": "The crystal is relaxed with density functional theory in VASP, a plane-wave PAW code, using optB88-vdW, a nonlocal van der Waals functional, with spin. DFT starts from a learned potential's guess (PET-MAD or PET-OMat) where that lies near the starting structure, and from the starting structure too where the guess goes far. A few collinear magnetic orders are tried wherever a moment survives, and the relaxation keeps the starting symmetry unless such an order lowers it. All this is at 0 K, for perfectly ordered crystals, without zero-point energy, spin–orbit coupling or a Hubbard U. VASP gives the energies, forces and stresses, and our own optimiser moves the atoms and the cell, with the stress corrected for the finite cutoff.", "caveats": ["Spin–orbit coupling, which is left out, may narrow this gap. In our tests on 207 iodides, pooled over methods from PBE and r²SCAN to hybrids and G₀W₀, it took 0.2 eV off the gap in the median, and up to 0.5."]}, "values": {"volume_Å3_per_atom": 35.38, "density_g_per_cm3": 5.47, "formation_energy_eV_per_atom": -0.358, "band_gap_eV": 1.58, "least_direct_gap_eV": 1.59, "magnetic_order": "none"}, "structure": {"cell": {"a": 15.848, "b": 12.682, "c": 12.676}, "sites": [["Mo", "8d", 0.1191, 0, 0], ["Mo", "8f", 0, 0.0648, 0.1347], ["Mo", "8f", 0, 0.1348, 0.9355], ["I", "8d", 0.2983, 0, 0], ["I", "8f", 0, 0.1506, 0.3495], ["I", "16g", 0.1246, 0.0741, 0.7905], ["I", "16g", 0.1254, 0.2092, 0.0741]], "relaxed_in": "optB88-vdW", "starting_structure": "a measured one from the Crystallography Open Database", "before_relaxation": {"space_group": "Cmce", "cell": {"a": 15.803, "b": 12.562, "c": 12.562}, "sites": [["Mo", "8d", 0.1193, 0, 0], ["Mo", "8f", 0, 0.0654, 0.1356], ["Mo", "8f", 0, 0.1357, 0.9347], ["I", "8d", 0.2968, 0, 0], ["I", "8f", 0, 0.1505, 0.3492], ["I", "16g", 0.1233, 0.0736, 0.7915], ["I", "16g", 0.1237, 0.2086, 0.0733]]}}, "measured": ["Measured at an unlisted temperature: a = 15.803 Å, b = 12.562 Å and c = 12.562 Å (Zhurnal Neorganicheskoi Khimii 26, 1964, 1981; COD 1529547). The relaxed volume is 2.2% larger. In the measured cell, the relaxed fractional coordinates put every atom within 0.03 Å of its measured place."], "notes_on_the_results": {"notes": ["Relaxed MoI₂: space group Cmce, 36 atoms in the primitive cell, 35.38 Å³ per atom, 5.47 g/cm³", "Neighbours: Mo1, Mo2 and Mo3 have 4 Mo at 2.67 to 2.68 Å and 5 I at 2.81 to 2.93 Å. I1 has 1 Mo at 2.84 Å. I2 has 2 Mo at 2.93 Å (134° apart). I3 and I4 have 3 Mo at 2.81 to 2.82 Å.", "The strongest bonds, judged by their lengths, form layers, and the shortest contact between those is I–I at 3.99 Å.", "DFT ends in this structure both from the starting structure and from a learned potential's guess.", "Formation energy: −0.358 eV per atom, from bcc Mo (space group Im-3m) and solid I₂ (space group Cmce).", "Magnetism: no moments survive from a start with parallel spins.", "Band gap (optB88-vdW): 1.58 eV, indirect, from a point near k = (0, 0.5, 0.33) to the zone-boundary point k = (0.5, 0.5, 0.5). At their nearest, the two edges' k-points lie 0.21 Å⁻¹ apart. The least direct gap is 1.59 eV, at a point near k = (0, 0.5, 0.4). Spin–orbit coupling, which is left out, may narrow this gap. In our tests on 207 iodides, pooled over methods from PBE and r²SCAN to hybrids and G₀W₀, it took 0.2 eV off the gap in the median, and up to 0.5. Here k is in the reciprocal axes of the conventional cell."]}, "run_times": {"this_calculation": ["The learned potential PET-MAD, first guess at the structure, which DFT may not use (36 atoms): 13 s on 4 vCPUs (Intel Xeon).", "VASP, optB88-vdW single point, 2 runs (36 atoms, 4 k-points, spin-polarised, light settings): 3.9 to 4.4 min each on 32 vCPUs (AMD EPYC).", "The learned potential PET-OMat, finite-difference Hessian to precondition DFT's relaxation, 3 runs (36 atoms): 10 s each on 4 vCPUs, summing to 30 s.", "VASP, optB88-vdW relaxation, 3 runs (36 atoms): from 7.9 min (4 k-points, 3 steps) to 20 min (4 k-points, 6 steps) on 32 vCPUs, summing to 48 min.", "VASP, optB88-vdW single point with band energies (36 atoms, 8 k-points, bands at 47 k-points): 17 min on 32 vCPUs (AMD EPYC).", "Together these used 39 vCPU-hours."]}}